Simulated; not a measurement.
{"material": "amorphous Hf₇₇Al₂₃ oxide", "family": "amorphous high-κ oxides", "design": {"base": "Hf", "second": "Al", "second_percent": 23, "third": null, "third_percent": 0, "fourth": null, "fourth_percent": 0, "nitrogen": 0}, "nominal_atomic_percent": {"Al": 7.97, "Hf": 26.69, "O": 65.34}, "method": "One cell of this glass, which learned potentials quenched from the melt and DFT then relaxed. One cell's values scatter about the glass's. Springs kept the hot anions from pairing. So fast a quench leaves more disorder than a real glass has, and the composition may really crystallise or unmix. VASP then calculated the cells in r²SCAN+rVV10 at one k-point, without spin. A cell counts as relaxed if no force is over 0.15 eV/Å. A learned potential proposes how the ions follow a strain or a field, and directions in which it slides are pinned. That can leave one cell's modulus a fifth too high. The moduli are Voigt's averages, an upper bound. Neighbours are counted within 1.32 times the cation's usual distance to its three nearest anions, and their means are over the cations. The mean bond length averages each kind of bond's median. The formation energy is from the elements' crystals and molecules, whose runs had their own cutoff and k-meshes, with no correction. The electrons' responses are plain r²SCAN's. The spectrum is of independent electrons on a finer mesh, with the empty bands raised by HSE06's shift. Tauc's line is fitted where α is 30,000 to 200,000 per cm, and no gap is given where it ends well below the cells' lowest transitions. The index is at 633 nm, from ε∞ in a finite field, with that spectrum's dispersion.", "check_against_measurements": {"summary": "Against measurements on dense films and bulk glasses of oxides and oxynitrides, this method's mean error, and its root-mean-square error in a change, were: density 1% low and 5% (45 cases); Young's modulus 18% low and 21% (29 cases); index 1% high and 3% (34 cases); dielectric constant κ 3% low and 37% (76 cases); Tauc gap 13% low and 23% (31 cases, and 1 with no value). Over amorphous materials of all sorts, they were 1% high and 2% for 50 bond lengths, and 1% high and 13% for 53 coordination numbers. No formation energy or thermal conductivity was compared.", "properties": {"density": {"bar": "met", "least_change_taken_as_resolved": "12%"}, "Young's modulus": {"bar": "missed, with an error in a change of 21% (23% among films), against a bar of 11% and 64% for predicting no change", "least_change_taken_as_resolved": "26%"}, "refractive index": {"bar": "missed, with an error in a change of 4.1% among films, against a bar of 3.5% and 19% for predicting no change", "least_change_taken_as_resolved": "7%"}, "dielectric constant κ": {"bar": "missed, with an error in a change of 37% (45% among films), against a bar of 15% and 90% for predicting no change", "least_change_taken_as_resolved": "57%"}, "Tauc gap": {"bar": "missed, with an error in a change of 23%, against a bar of 9% and 39% for predicting no change", "least_change_taken_as_resolved": "26%"}, "mean bond length": {"bar": "missed, with an error in a change of 2.7% among films, against a bar of 2% and 22% for predicting no change", "least_change_taken_as_resolved": "4%"}, "mean coordination number": {"bar": "missed, with an error in a change of 13% (15% among films), against a bar of 10% and 69% for predicting no change", "least_change_taken_as_resolved": "17%"}}}, "atoms_in_the_cell": {"Al": 8, "Hf": 26, "O": 64}, "density_g_per_cm3": 8.379, "youngs_modulus_gpa": 149.82, "mean_coordination": 6.118, "mean_bond_length_angstrom": 2.069, "formation_energy_ev_per_atom": -3.614, "bulk_modulus_gpa": 105.34, "shear_modulus_gpa": 59.313, "failures": [], "structure_from_the_learned_potential": {"cubic_cell_side_angstrom": 10.564, "positions_angstrom": {"Al": [[0.764, 7.759, 2.959], [10.508, 7.218, 5.566], [3.082, 7.912, 5.115], [1.849, 2.403, 4.513], [0.754, 10.291, 5.885], [5.046, 4.902, 1.295], [7.673, 5.709, 1.58], [9.514, 1.959, 1.532]], "Hf": [[6.208, 2.138, 1.639], [5.05, 6.911, 9.014], [9.161, 9.217, 7.848], [4.819, 2.149, 8.694], [7.096, 9.812, 5.44], [5.73, 8.165, 2.352], [0.897, 1.649, 8.935], [1.99, 7.489, 8.095], [9.216, 1.378, 4.443], [2.519, 2.747, 1.047], [2.386, 6.09, 0.521], [7.706, 6.279, 7.161], [8.625, 9.035, 2.627], [8.409, 1.671, 7.542], [0.077, 4.387, 6.841], [3.627, 10.086, 10.257], [2.454, 5.187, 3.841], [5.285, 2.065, 4.794], [8.124, 4.28, 4.469], [3.574, 10.562, 6.569], [4.7, 5.075, 6.463], [0.854, 10.255, 1.206], [9.525, 7.286, 10.434], [8.002, 4.037, 9.602], [7.018, 10.119, 10.14], [3.497, 10.235, 3.261]], "O": [[4.325, 10.504, 8.437], [9.278, 2.943, 5.878], [1.315, 3.985, 5.179], [10.359, 8.428, 1.466], [6.846, 5.744, 9.053], [6.65, 3.079, 3.516], [4.341, 9.337, 1.448], [5.965, 6.223, 2.054], [3.636, 6.209, 5.157], [3.559, 5.338, 2.209], [0.633, 1.112, 4.653], [7.905, 0.048, 3.788], [1.236, 3.242, 7.874], [6.741, 4.19, 0.882], [1.841, 4.318, 0.091], [4.201, 8.329, 3.732], [0.482, 1.82, 0.589], [7.997, 1.841, 0.691], [6.89, 2.535, 8.62], [7.012, 8.386, 3.871], [8.987, 5.357, 0.293], [8.427, 5.493, 3.098], [8.862, 4.729, 7.888], [8.9, 9.289, 9.961], [8.01, 7.48, 1.347], [6.735, 4.816, 5.872], [9.783, 0.319, 2.283], [9.979, 0.469, 8.297], [9.113, 7.279, 8.46], [0.36, 8.662, 6.726], [9.933, 8.216, 4.054], [5.166, 10.233, 5.262], [0.845, 6.23, 6.947], [4.361, 5.761, 10.489], [5.703, 6.818, 7.072], [9.356, 10.547, 6.013], [2.955, 1.793, 9.727], [3.365, 6.132, 7.971], [2.291, 9.626, 4.985], [4.21, 3.797, 4.893], [0.919, 6.977, 9.887], [1.486, 7.075, 4.534], [5.922, 8.578, 9.783], [4.629, 3.985, 8.125], [3.251, 1.326, 4.671], [4.508, 3.157, 1.144], [9.47, 2.677, 9.048], [3.295, 8.069, 9.713], [4.671, 1.763, 6.765], [2.053, 3.194, 2.947], [6.982, 9.764, 1.544], [9.324, 2.846, 3.069], [2.642, 0.691, 1.608], [7.436, 10.443, 7.981], [5.135, 1.037, 2.969], [5.499, 0.96, 10.5], [7.955, 8.261, 6.456], [1.557, 10.108, 9.928], [3.268, 8.482, 6.845], [7.207, 1.462, 5.71], [1.852, 9.114, 2.535], [1.717, 0.588, 7.152], [9.289, 5.837, 5.614], [1.264, 6.225, 2.232]]}}, "structure_relaxed_by_dft": {"cubic_cell_side_angstrom": 10.523, "positions_angstrom": {"Al": [[0.735, 7.741, 2.964], [10.449, 7.156, 5.572], [3.088, 7.869, 5.079], [1.852, 2.397, 4.541], [0.752, 10.221, 5.829], [4.993, 4.859, 1.325], [7.591, 5.699, 1.572], [9.543, 2.035, 1.533]], "Hf": [[6.231, 2.112, 1.624], [4.997, 6.819, 8.984], [9.152, 9.184, 7.82], [4.83, 2.157, 8.673], [7.072, 9.767, 5.437], [5.74, 8.144, 2.29], [0.959, 1.641, 8.852], [1.955, 7.442, 8.054], [9.189, 1.4, 4.424], [2.514, 2.742, 1.058], [2.342, 6.056, 0.526], [7.643, 6.272, 7.119], [8.578, 9.038, 2.617], [8.401, 1.67, 7.489], [0.06, 4.274, 6.949], [3.604, 10.035, 10.214], [2.36, 5.157, 3.834], [5.285, 2.042, 4.771], [8.133, 4.314, 4.451], [3.57, 10.51, 6.549], [4.662, 5.033, 6.415], [0.823, 10.217, 1.169], [9.456, 7.26, 10.401], [7.988, 4.032, 9.581], [6.959, 10.044, 10.031], [3.477, 10.192, 3.234]], "O": [[4.343, 10.447, 8.413], [9.244, 2.929, 5.88], [1.249, 3.968, 5.181], [10.277, 8.4, 1.473], [6.821, 5.751, 9.067], [6.673, 3.039, 3.504], [4.334, 9.315, 1.434], [5.892, 6.176, 2.106], [3.602, 6.165, 5.109], [3.478, 5.253, 2.195], [0.642, 1.097, 4.632], [7.88, 0.064, 3.793], [1.454, 3.181, 7.755], [6.68, 4.195, 0.871], [1.788, 4.284, 0.07], [4.197, 8.298, 3.697], [0.507, 1.823, 0.548], [8.065, 2.042, 0.623], [6.928, 2.485, 8.621], [6.976, 8.375, 3.842], [8.945, 5.344, 0.325], [8.409, 5.517, 3.06], [8.744, 4.741, 7.842], [8.86, 9.258, 9.93], [7.869, 7.492, 1.329], [6.687, 4.799, 5.821], [9.733, 0.37, 2.255], [9.893, 0.493, 8.35], [9.056, 7.251, 8.436], [0.378, 8.608, 6.717], [9.887, 8.225, 4.067], [5.15, 10.197, 5.249], [0.785, 6.156, 6.971], [4.304, 5.7, 10.472], [5.653, 6.79, 7.041], [9.355, 10.521, 6.014], [2.982, 1.768, 9.703], [3.318, 6.065, 7.922], [2.286, 9.57, 4.955], [4.168, 3.739, 4.88], [0.88, 6.965, 9.862], [1.457, 7.048, 4.538], [5.854, 8.496, 9.8], [4.733, 4.012, 8.14], [3.244, 1.305, 4.677], [4.507, 3.105, 1.181], [9.626, 2.827, 8.796], [3.254, 8.001, 9.683], [4.659, 1.765, 6.754], [2.015, 3.15, 2.954], [6.993, 9.839, 1.51], [9.352, 2.892, 3.081], [2.618, 0.68, 1.58], [7.394, 10.356, 7.906], [5.117, 1.029, 2.954], [5.517, 0.972, 10.444], [7.97, 8.216, 6.406], [1.545, 10.059, 9.852], [3.26, 8.429, 6.818], [7.195, 1.44, 5.704], [1.825, 9.074, 2.502], [1.692, 0.536, 7.128], [9.234, 5.798, 5.588], [1.207, 6.194, 2.241]]}}, "run_times": ["melt and quench on the learned potential PET-MAD-S 1.6 (with VASP's single points, to correct its pressure), 6 runs (98 to 101 atoms): 4,718 to 7,841 s each on 4 vCPUs (AMD EPYC).", "r²SCAN+rVV10 relaxation in VASP, 6 runs (98 to 101 atoms): 284 to 434 s each on 16 vCPUs (AMD EPYC, Intel Xeon).", "r²SCAN response to a field in VASP, 4 runs (101 atoms): 758 to 2,336 s each on 16 vCPUs (AMD EPYC, Intel Xeon).", "r²SCAN+rVV10 force constants in VASP, 4 runs (101 atoms): 535 to 995 s each on 16 vCPUs (AMD EPYC, Intel Xeon).", "r²SCAN+rVV10 elastic constants in VASP, 6 runs (98 to 101 atoms): 769 to 1,351 s each on 16 vCPUs (AMD EPYC, Intel Xeon).", "HSE06 levels in VASP, 4 runs (101 atoms): 175 to 377 s each on 16 vCPUs (AMD EPYC, Intel Xeon).", "r²SCAN optical spectrum in VASP, 4 runs (101 atoms): 574 to 747 s each on 16 vCPUs (AMD EPYC, Intel Xeon)."]}